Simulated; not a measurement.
{"formula": "LaAu8Al4", "space_group": "I4/mmm", "property": "orbital make-up of the electronic states", "method": {"name": "r²SCAN, with Löwdin's projections of the states", "program": "our DFT code", "known_error": "In our tests on 61 crystals, our DFT code and VASP agreed within 0.05 eV on a centre and 1 point on a share nine times in ten, but another choice of orbitals often changes a share by 10 to 60% of itself, and typically moves a centre by 0.1 eV, or by 0.3 for an early metal's d and 0.7 for a metal's p."}, "notes": ["Our DFT code projects the states on free atoms' orbitals, made orthogonal by Löwdin's method, and our own script averages over energy, so counts and shares are approximate.", "A shell's centre is the mean energy of the middle 80% of its filled states, over all its element's atoms, and its marks are the means around their 10% and 90% points. Its count includes its share of the bonds, so a formally empty shell has one too.", "Energies are from the Fermi level, and states are counted down to −12 eV, or −17 for La 5d and Al 3p. A shell may have gaps between its marks, so its centre is a mean and needn't be a level. Weight in a distant band can pull a mark far out, and the centre too.", "Densities of states are of both spins, and are converged to about 5%, except beside narrow peaks and in dips. Those at the Fermi level are averaged over about 0.1 eV, so beside a steep edge they take in its tail.", "The rest of the states lies in shells that aren't named, such as most elements' outer s, or in no orbital, as between the atoms. Most metals' empty p shells aren't projected on, so their neighbours' counts and shares take in part of that weight.", "The d shell of La is wide enough to take in part of the neighbours' states, so its weight in the filled states and at the Fermi level can be too high.", "The f shell of La is empty in the free atom, so its count is mixed in from other states, and its weight in the filled states and at the Fermi level depends much on the projection.", "These states are calculated without spin–orbit coupling, which would split Au 5d."], "structure": {"cell": {"a": 9.24, "c": 5.487}, "sites": [["La", "2a", 0, 0, 0], ["Au", "8i", 0.3311, 0, 0], ["Au", "8j", 0.2797, 0.5, 0], ["Al", "8f", 0.25, 0.25, 0.25]], "relaxed_in": "r²SCAN", "starting_structure": "a calculated one from the Alexandria database"}, "values": {"filled_shells": {"La 5d": {"electrons_per_atom": 2.3, "centre_eV": -3.29, "lower_mark_eV": -7.2, "upper_mark_eV": -0.3}, "La 4f": {"electrons_per_atom": 0.2, "centre_eV": -2.97, "lower_mark_eV": -6.0, "upper_mark_eV": -0.3}, "Au 5d": {"electrons_per_atom": 9.6, "centre_eV": -5.06, "lower_mark_eV": -6.6, "upper_mark_eV": -3.3}, "Al 3p": {"electrons_per_atom": 2.5, "centre_eV": -4.27, "lower_mark_eV": -8.1, "upper_mark_eV": -0.6}}, "states_at_the_fermi_level_per_eV_per_atom": 0.38, "mean_states_per_eV_per_atom_in_ranges_from_the_fermi_level": {"−1.5 to 0 eV": 0.33, "−0.3 to 0 eV": 0.37, "0 to 0.3 eV": 0.35, "0 to 1.5 eV": 0.29}, "shares_at_the_fermi_level_percent": {"Al 3p": 30, "Au 5d": 18, "La 5d": 17, "La 4f": 1, "the rest": 34}, "states_at_the_fermi_level_per_eV_per_atom_of_its_element": {"La 5d": 0.84, "La 4f": 0.07, "Au 5d": 0.11, "Al 3p": 0.36}}, "ground_state": {"method": "r²SCAN", "program": "our DFT code", "energy_above_hull_meV_per_atom": 18, "magnetic_order": "none"}, "notes_on_the_results": {"notes": ["Within 1.5 eV of the Fermi level the density of states, per eV and atom and averaged over about 0.1 eV, is highest (0.44) at −0.35 eV. Within 1.5 eV of the Fermi level it is lowest (0.21) at +0.40 eV."]}, "run_times": {"this_property": ["Our DFT code, r²SCAN single point with density of states (13 atoms, 8×8×8 k-mesh, 14×14×14 k-mesh for the density of states): 36 s on 16 vCPUs (AMD EPYC)."]}}